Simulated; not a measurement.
{"formula": "SrV2O6", "space_group": "P-31m", "property": "large polarons", "method": {"name": "r²SCAN, by Fröhlich's model and Feynman's solution of it, from the band masses, the Born charges and the vibrations at Γ", "program": "dft", "known_error": "In our tests on six simple semiconductors and halides, the electrons' coupling lay within 20% of the value that follows from measurements in five (listed by Devreese, arXiv:cond-mat/0004497) and was half of it in CuCl (whose measured phonon we took from memory), and holes, edges of d or f bands and compounds of Pb, Bi or Po weren't tested."}, "notes": ["Masses are in electron masses, at the polar phonons' energy from each band edge, and α is the Fröhlich coupling. The model leaves out short-range forces, which can trap a carrier whatever its α.", "Here k is in the reciprocal vectors of the cell that is given.", "The remaining notes are on the crystal's structure and ground state.", "The gap in r²SCAN is typically 20 to 30% too narrow, by our tests."], "caution": "Some of these results are doubtful; see the notes after them.", "values": {"electron_frohlich_coupling": null, "electron_polaron_binding_meV": null, "electron_polaron_mass_m_e": null, "hole_frohlich_coupling": null, "hole_polaron_binding_meV": null, "hole_polaron_mass_m_e": null, "mean_longitudinal_polar_phonon_meV": null}, "structure": {"cell": {"a": 4.973, "c": 5.33}, "sites": [["Sr", "1a", 0, 0, 0], ["V", "2d", "1/3", "2/3", 0.5], ["O", "6k", 0.3969, 0, 0.2993]], "relaxed_in": "r²SCAN", "starting_structure": "a calculated one from the Open Quantum Materials Database"}, "ground_state": {"method": "r²SCAN", "program": "dft", "energy_above_hull_meV_per_atom": 80, "magnetic_order": "none"}, "notes_on_the_results": {"notes": ["A vibration at Γ is imaginary, at 296i cm⁻¹, so the crystal would distort. That vibration's kinetic energy is 99% V.", "ε∞ is 5.78. What follows is for the undistorted crystal, and leaves out any vibration that stays imaginary with the long wave's own field. By the others, 1/ε∞ − 1/ε₀, as a mean over directions, is 0.165. The longitudinal polar modes that screen most lie between 44 and 92 meV. Of all this, only ε∞ counts as a value.", "Electrons, at a point near k = (0.67, −0.33, 0.33): the conductivity mass is 1.9, and α uses ⟨√m⟩² = 2.6. Summed over the polar modes, α is 3.95, and with a mean phonon of 70 meV the length √(ħ/2mω) is 4.6 Å. The polaron is bound by 291 meV, and its mass is 7.2. With the band's anisotropy, the coupling is taken to add to the polaron's mass as α = 4.91 would in a round band. By direction and band, the masses run from about 1.3 to 26 or more, so one mass stands for them only roughly. So heavy a carrier, with so short a length, may really be a small polaron, which this model doesn't describe. None of these numbers for the electrons counts as a value, since the crystal would distort.", "Holes, at Γ: the conductivity mass is 1.3, and α uses ⟨√m⟩² = 1.3. Summed over the polar modes, α is 2.53, and with a mean phonon of 75 meV the length √(ħ/2mω) is 6.3 Å. The polaron is bound by 198 meV, and its mass is 2.2. Another valley at a point near k = (0.66, −0.32, 0.09), 0.06 eV further from the gap, is left out. None of these numbers for the holes counts as a value, since the crystal would distort.", "The remaining notes are on the crystal's structure and ground state.", "The crystal lies 80 meV per atom above another structure of this formula, a measured one (COD 1540209) in space group Pnma."]}, "run_times": {"this_property": ["r²SCAN DFPT Γ-point phonons, permittivity and Born charges with their ground state (9 atoms, 150 k-points, further k-points of its own for the field's response): 15 s on 16 vCPUs (Intel Xeon).", "r²SCAN single point with band energies, 6 runs (9 atoms, 96 k-points): from 6 s (bands at 1 k-point) to 12 s (bands at 71 k-points) on 4 vCPUs (Intel Xeon), summing to 50 s.", "Together these used 7.3 vCPU-minutes."]}}